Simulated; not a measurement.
{"formula": "Ag3NSeO3", "space_group": "R3c", "property": "point defect", "of": {"defect": "N on O's site"}, "method": {"name": "DD-RSH-CAM supercell at one k-point, with the atoms held where r²SCAN left them after a search in PBEsol, and corrected for its size", "program": "VASP 6.6.1, with our DFT code for the band gap and the permittivities, and pydefect 0.10.1 for the correction", "known_error": "This sort of defect wasn't checked systematically, but donors' levels deeper than 0.1 eV were 0.4 eV from measured ones on average, and anion vacancies' 0.2 eV."}, "notes": ["Charges from +1 to −1 were calculated, in a supercell of 64 atoms whose images lie 10.5 Å apart. There, at one mean-value k-point, away from Γ, VASP relaxed nine defect structures with PBEsol, and then, with r²SCAN, the best at each charge that the defect held. A relaxation stops, often at its first step in the second functional, once it is predicted to gain under 4 meV more in the first or 8 meV in the second, and that gain is counted. One that runs out of steps may have up to 50 meV left. The size correction (after Kumagai and Oba) uses a static permittivity of 8.1 to 10.6 by axis.", "VASP then ran DD-RSH-CAM on four of the defect's structures and on the perfect cell, with the atoms held. Those are the states that were stable in r²SCAN or might become so, and the hybrid hasn't tested any other charge. The valence-band top is the perfect cell's highest level, moved by r²SCAN's step from its k-point to the true top, and the gap of 2.6 eV is DD-RSH-CAM's by our DFT code. DD-RSH-CAM's share of exact exchange falls from 100% at short range to 20% at long range, which is the inverse of the crystal's electronic permittivity, and is half way between at 0.4 Å.", "Only the nearest neighbours are listed, so longer bonds may be left out.", "In our tests on nine oxides of Zn, Cd or main-group metals, DD-RSH-CAM's gap was always wider than the measured one, by 0.7 eV on average. So this gap may be too wide, and levels may lie nearer one edge or both than is given.", "The remaining notes are on the crystal's structure and ground state.", "r²SCAN puts Cu's and Ag's filled d levels too high, so such a compound's gap is typically 0.8 to 1.5 eV too narrow, and can close."], "caution": "Some of these results are doubtful; see the notes after them.", "structure": {"cell": {"a": 8.462, "c": 11.555}, "sites": [["Ag", "18b", 0.0609, 0.2614, 0], ["N", "6a", 0, 0, 0.068], ["Se", "6a", 0, 0, 0.2174], ["O", "18b", 0.0733, 0.2086, 0.2726]], "relaxed_in": "r²SCAN", "starting_structure": "a measured one from the Crystallography Open Database"}, "values": {"host_band_gap_eV": 2.58, "stable_charges": [0, -1], "transition_levels": [{"charges": "0/-1", "above_valence_band_eV": 1.46, "below_conduction_band_eV": 1.12}]}, "ground_state": {"method": "r²SCAN", "program": "our DFT code", "energy_above_hull_meV_per_atom": 327, "magnetic_order": "none"}, "notes_on_the_results": {"notes": ["As the Fermi level rises through the gap, the defect's charge goes from 0 to −1. (0/−1) lies 1.46 eV above the valence-band top and 1.12 eV below the conduction-band bottom. No positive state was found to be stable in the gap (though the crossing (+1/0) lies only 0.19 eV inside the valence band).", "Counting from the valence-band top, the study from r²SCAN's energies, in HSE06's gap of 1.9 eV, has (0/−1) at 1.15 eV. That puts (0/−1) 0.71 eV below HSE06's conduction-band bottom.", "At a charge of −1, it has 1 Se at 1.72 Å and 3 Ag at 2.13 to 2.33 Å, where O had 1 Se at 1.68 Å and 1 Ag at 2.18 Å. At a charge of 0, with one unpaired electron and 50% of the atoms' spin on one N, it has 1 Se at 1.75 Å and 2 Ag at 2.14 to 2.30 Å, where O had 1 Se at 1.68 Å and 1 Ag at 2.18 Å.", "At a charge of 0, DD-RSH-CAM leaves a force of 1.8 eV/Å, net of any in the perfect cell, on an atom, so that state might gain up to some tenths of an eV by relaxing."]}, "run_times": {"this_property": ["Our DFT code, r²SCAN DFPT permittivity and Born charges with their ground state (16 atoms, 108 k-points, further k-points of its own for the field's response): 73 s on 16 vCPUs (AMD EPYC).", "Our DFT code, RPA@r²SCAN dielectric matrix at one q-point with its ground state (16 atoms, 4 k-points, 996 empty bands, 150 eV screening cutoff): 23 s on 16 vCPUs (AMD EPYC).", "Our DFT code, DD-RSH-CAM single point (16 atoms, 80 k-points): 1.8 min on 16 vCPUs (AMD EPYC).", "Our DFT code, r²SCAN single point (16 atoms, 50 k-points): 12 s on 4 vCPUs (AMD EPYC).", "Our DFT code, HSE06 single point (16 atoms, 80 k-points): 56 s on 16 vCPUs (AMD EPYC).", "Our DFT code, r²SCAN single point with band energies (16 atoms, 108 k-points, bands at 4 k-points): 10 s on 4 vCPUs (AMD EPYC).", "Our DFT code, r²SCAN DFPT Γ-point phonons, permittivity and Born charges with their ground state (16 atoms, 108 k-points, further k-points of its own for the field's response): 1.9 min on 16 vCPUs (AMD EPYC).", "pydefect, finite-size charge corrections, 16 runs: 2 to 3 s each on 4 vCPUs, summing to 40 s.", "Its runs, timed or not, include those on the perfect crystal, and the semilocal search for the defect's structures."]}}